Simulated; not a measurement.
{"formula": "C14H15NO3", "space_group": "P2_1", "property": "Bader charges", "method": {"name": "r²SCAN+rVV10, with Bader's analysis of the density", "program": "our DFT code", "known_error": "In our tests on over 100 crystals, our DFT code's and VASP's mean charges of an element differed by 0.01 e in the median, and by about 0.3 e at most, in perchlorates, where our DFT code's match a calculation with all the electrons."}, "notes": ["Sites are numbered by element in the order of the structure's list, and are given only where an element's atoms differ by 0.05 e or more.", "A Bader charge is not an oxidation state: in a salt it's usually smaller, and in an alloy it also counts how the atoms share the space.", "Our own script averages the atoms' charges, and gives any maximum of the density on a bond between two like atoms of a non-metal or metalloid to those atoms.", "The remaining notes are on the crystal's structure and ground state.", "In a crystal of molecules, the gap in r²SCAN+rVV10 was typically 35 to 45% narrower than by G₀W₀ in our tests."], "values": {"mean_charges_e": {"C": 0.27, "H": 0.06, "O": -1.16, "N": -1.17}, "charges_of_unlike_sites_e": {"C1": -0.02, "C2": -0.05, "C3": 0.39, "C4": 0.84, "C5": -0.06, "C6": -0.04, "C7": 0.59, "C8": 0.47, "C9": -0.05, "C10": -0.04, "C11": -0.06, "C12": 0.37, "C13": -0.02, "C14": 1.42, "H1": 0.02, "H2": 0.03, "H3": 0.08, "H4": 0.08, "H5": 0.05, "H6": 0.04, "H7": 0.03, "H8": 0.07, "H9": 0.05, "H10": 0.07, "H11": 0.09, "H12": 0.06, "H13": 0.06, "H14": 0.1, "H15": 0.06, "O1": -1.15, "O2": -1.08, "O3": -1.25}, "mean_basin_volumes_Å3": {"C": 9.5, "H": 6.5, "O": 16.4, "N": 10.4}}, "structure": {"cell": {"a": 7.696, "b": 5.723, "c": 13.669, "beta": 97.54}, "sites": [["C", "2a", 0.019, 0, 0.2695], ["C", "2a", 0.1761, 0.1294, 0.9615], ["C", "2a", 0.1847, 0.0674, 0.5783], ["C", "2a", 0.1937, 0.9035, 0.3156], ["C", "2a", 0.2124, 0.9777, 0.8873], ["C", "2a", 0.2277, 0.0733, 0.06], ["C", "2a", 0.2488, 0.9912, 0.4192], ["C", "2a", 0.256, 0.5883, 0.2225], ["C", "2a", 0.2998, 0.7685, 0.9123], ["C", "2a", 0.3159, 0.8656, 0.0857], ["C", "2a", 0.3512, 0.7132, 0.011], ["C", "2a", 0.3693, 0.7954, 0.192], ["C", "2a", 0.4122, 0.0816, 0.4281], ["C", "2a", 0.4784, 0.0507, 0.3337], ["H", "2a", 0.0118, 0.4385, 0.8062], ["H", "2a", 0.0241, 0.1907, 0.2683], ["H", "2a", 0.0852, 0.449, 0.6884], ["H", "2a", 0.0699, 1.052, 0.6164], ["H", "2a", 0.1084, 0.2934, 0.944], ["H", "2a", 0.1736, 1.0216, 0.8103], ["H", "2a", 0.1434, 0.5594, 0.166], ["H", "2a", 0.2208, 0.2506, 0.5718], ["H", "2a", 0.1994, 0.1922, 0.1173], ["H", "2a", 0.2932, 0.9654, 0.6162], ["H", "2a", 0.3294, 0.651, 0.8544], ["H", "2a", 0.3305, 0.4266, 0.2347], ["H", "2a", 0.4207, 0.551, 0.0298], ["H", "2a", 0.4893, 0.1555, 0.4923], ["H", "2a", 0.5086, 0.7497, 0.2024], ["O", "2a", 0.1333, 0.9713, 0.4814], ["O", "2a", 0.1986, 0.6533, 0.314], ["O", "2a", 0.3728, 0.5831, 0.6859], ["N", "2a", 0.3402, 0.973, 0.2645]], "relaxed_in": "r²SCAN+rVV10", "starting_structure": "a measured one from the Crystallography Open Database"}, "ground_state": {"method": "r²SCAN+rVV10", "program": "our DFT code", "energy_above_hull_meV_per_atom": 213, "magnetic_order": "none"}, "notes_on_the_results": {"notes": ["The basins leave out 3% of the cell, where the density is under 0.001 electrons per bohr³.", "The remaining notes are on the crystal's structure and ground state.", "Its volume ends 5% smaller than in the measured structure from which it began. The calculation leaves out thermal and zero-point expansion."]}, "run_times": {"this_property": ["Our DFT code, r²SCAN+rVV10 single point with Bader charges (66 atoms, 80 k-points): 73 s on 16 vCPUs (Intel Xeon)."]}}